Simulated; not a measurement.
{"formula": "La2GaSb", "space_group": "Cmcm", "property": "Bader charges", "method": {"name": "r²SCAN+rVV10, with Bader's analysis of the density", "program": "our DFT code", "known_error": "In our tests on over 100 crystals, our DFT code's and VASP's mean charges of an element differed by 0.01 e in the median, and by about 0.3 e at most, in perchlorates, where our DFT code's match a calculation with all the electrons."}, "notes": ["Sites are numbered by element in the order of the structure's list, and are given only where an element's atoms differ by 0.05 e or more.", "A Bader charge is not an oxidation state: in a salt it's usually smaller, and in an alloy it also counts how the atoms share the space.", "Our own script averages the atoms' charges, and gives any maximum of the density on a bond between two like atoms of a non-metal or metalloid to those atoms.", "Electrons between the atoms, as in an electride, count as an atom's unless the density has a maximum there.", "The values leave out spin–orbit coupling."], "structure": {"cell": {"a": 4.651, "b": 24.846, "c": 4.445}, "sites": [["La", "4c", 0, 0.0593, 0.25], ["La", "4c", 0, 0.3179, 0.25], ["Ga", "4c", 0, 0.4668, 0.25], ["Sb", "4c", 0, 0.1877, 0.25]], "relaxed_in": "r²SCAN+rVV10", "starting_structure": "a calculated one from the Alexandria database"}, "values": {"mean_charges_e": {"La": 1.47, "Ga": -1.28, "Sb": -1.65}, "charges_of_unlike_sites_e": {"La1": 1.39, "La2": 1.54}, "mean_basin_volumes_Å3": {"La": 25.8, "Ga": 32.6, "Sb": 44.3}}, "ground_state": {"method": "r²SCAN+rVV10", "program": "our DFT code", "energy_above_hull_meV_per_atom": 54, "magnetic_order": "none"}, "run_times": {"this_property": ["Our DFT code, r²SCAN+rVV10 single point with Bader charges (8 atoms, 336 k-points): 49 s on 4 vCPUs (AMD EPYC)."]}}